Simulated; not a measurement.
{"formula": "Sr5Fe4MoO15", "space_group": "C2/m", "property": "orbital make-up of the electronic states", "method": {"name": "r²SCAN+U (U = 2.5 eV on Fe and 2.7 eV on Mo), with Löwdin's projections of the states", "program": "our DFT code", "known_error": "In our tests on eleven compounds of Cr to Ni, VASP's U, which acts on other orbitals than our DFT code's, gave the d states 1 to 9 points more of the valence edge, in one made the lowest empty state another band's, and moved the d states' centre up by up to 0.4 eV and the anion's p down by up to 0.6 in the five where those were compared, while another choice of orbitals often changes a share by 10 to 60% of itself."}, "notes": ["Our DFT code projects the states on free atoms' orbitals, made orthogonal by Löwdin's method, and our own script averages over energy, so counts and shares are approximate.", "A shell's centre is the mean energy of the middle 80% of its filled states, over all its element's atoms, and its marks are the means around their 10% and 90% points. Its count includes its share of the bonds, so a formally empty shell has one too.", "What a shell has below the lowest energy that is counted, as in the 2s bands of N, O and F, is left out, so its count can be short.", "Energies are from the valence-band top, and states are counted down to −12 eV. A shell may have gaps between its marks, so its centre is a mean and needn't be a level. Weight in a distant band can pull a mark far out, and the centre too.", "The U lowers the filled states of the shell that it acts on and raises the empty ones, so these figures depend on its size.", "The shares of the highest filled and the lowest empty state are means over any states that are degenerate with them. Those within 0.3 eV can differ, since a flatter band nearby can outweigh that state.", "The rest of the states lies in shells that aren't named, such as most elements' outer s, or in no orbital, as between the atoms. Most metals' empty p shells aren't projected on, so their neighbours' counts and shares take in part of that weight.", "The empty d shell of Sr is projected on for the shares, and not for the counts.", "The d shell of Sr is wide enough to take in part of the neighbours' states, so its weight in the filled states can be too high.", "The remaining notes are on the crystal's structure and ground state.", "In our tests on oxides, the gap in r²SCAN with a U missed measured ones by 0.5 eV on average, and was about as often too wide as too narrow.", "r²SCAN+U can choose the wrong magnetic order, or give one to a crystal that really has none."], "caution": "The crystal's structure or ground state is in some doubt; see the notes after the results.", "structure": {"cell": {"a": 16.565, "b": 5.518, "c": 6.771, "beta": 105.74}, "sites": [["Sr", "2a", 0, 0, 0], ["Sr", "4i", 0.2039, 0, 0.8058], ["Sr", "4i", 0.3946, 0, 0.6026], ["Fe", "4i", 0.2032, 0, 0.2982], ["Fe", "4i", 0.3985, 0, 0.0901], ["Mo", "2c", 0, 0, 0.5], ["O", "2b", 0, 0.5, 0], ["O", "4f", 0.25, 0.25, 0.5], ["O", "4i", 0.0987, 0, 0.4086], ["O", "4i", 0.304, 0, 0.1988], ["O", "8j", 0.0469, 0.2447, 0.6961], ["O", "8j", 0.1495, 0.2461, 0.1025]], "relaxed_in": "r²SCAN+U (U = 2.5 eV on Fe and 2.7 eV on Mo)", "starting_structure": "a calculated one from the Materials Project"}, "values": {"filled_shells": {"Fe 3d": {"electrons_per_atom": 5.6, "centre_eV": -5.74, "lower_mark_eV": -7.1, "upper_mark_eV": -1.8}, "Mo 4d": {"electrons_per_atom": 3.3, "centre_eV": -5.22, "lower_mark_eV": -6.6, "upper_mark_eV": -3.5}, "O 2p": {"electrons_per_atom": 5.1, "centre_eV": -2.73, "lower_mark_eV": -5.7, "upper_mark_eV": -0.9}}, "shares_within_0.3_eV_of_the_valence_band_top_percent": {"O 2p": 73, "Fe 3d": 21, "Mo 4d": 1, "the rest": 5}, "shares_within_0.3_eV_of_the_conduction_band_bottom_percent": {"O 2p": 64, "Fe 3d": 29, "Mo 4d": 1, "the rest": 6}, "shares_of_the_highest_filled_state_percent": {"O 2p": 72, "Fe 3d": 23, "the rest": 5}, "shares_of_the_lowest_empty_state_percent": {"O 2p": 65, "Fe 3d": 29, "the rest": 5}, "other_spins_edge_below_the_valence_band_top_eV": 0.34, "other_spins_edge_above_the_conduction_band_bottom_eV": 1.24, "top_and_bottom_have_opposite_spins": false}, "ground_state": {"method": "r²SCAN+U", "program": "our DFT code", "energy_above_hull_meV_per_atom": 11, "magnetic_order": "ferrimagnetic", "kind_of_order_is_decided_in_this_method": false}, "notes_on_the_results": {"notes": ["The remaining notes are on the crystal's structure and ground state.", "The magnetic order is undecided, since the lowest states are too close to rank with confidence.", "In its magnetic order, a distortion shifts atoms by up to 0.08 Å, which is averaged out in the structure that is given.", "The electrons with a U may settle in several states, and this is the lowest that a search found in this cell."]}, "run_times": {"this_property": ["Our DFT code, r²SCAN+U single point with density of states, 2 runs (25 atoms, 180 k-points, 1,089-point k-mesh for the density of states, spin-polarised): 12 to 19 min each on 16 vCPUs (AMD EPYC).", "Of these, the runs added for the analysis of the shells (methods run: r²SCAN+U) used 3.2 vCPU-hours.", "Of these, the runs added for the analysis of the band edges (methods run: r²SCAN+U) used 5.1 vCPU-hours.", "A calculation may also rest on runs that weren't added for it."]}}